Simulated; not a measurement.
{"material": "amorphous SiO₂/largely crystalline HfO₂ with an oxide layer of 50% Ce and 50% Mg", "family": "dipole layers between amorphous silica and largely crystalline hafnia", "design": {"dopant": "Ce", "codopant": "Mg", "share": 50}, "added_cations_1e14_per_cm2": {"Ce": 3.63, "Mg": 3.63}, "method": "Learned potentials made this structure. NEP89 quenched the two films, and PET-MAD relaxed them, and then, with every mass set to 25 u, melted the middle of the stack at 5000 K, held it at 3200 K for 4.5 ps, cooled it to 1400 K in 9 ps and then to 100 K, and relaxed it. r²SCAN at 500 eV (PAW, Γ point, dipole correction) then relaxed it for up to 12 steps, towards 0.12 eV/Å. Atoms tagged 0 stayed where the potentials put them, and those tagged 2 moved as one body. The undoped stacks' and crystalline oxides' values were calculated beforehand in the DFT code, with the same PAW files. A threshold shift is the vacuum step of a blank, which is the same stack with a layer of HfO₂, less this stack's.", "check_against_measurements": "This method missed its check: for six elements, differences between mean shifts were 0.32 V off, where 0.25 was allowed and predicting no change gives 0.44. That supports a large change's direction, and not its size. The other quantities are unchecked. No measured shift was compared for Ce.", "limits": "There is no silicon channel, gate metal or fixed charge, and the layer was put at the interface by hand. The potentials have no explicit long-range electrostatics. PET-MAD's energies favour large dipoles more than r²SCAN's do, so it probably exaggerates differences between layers. The slab's free faces can set its gap. The melt's height is fixed by an assumed volume for each oxide, which the added thickness mostly repeats.", "note": "This is one small glass. Its step scatters from glass to glass by 0.6 to 1.2 V, depending on the layer, so only the mean of many is a prediction. A state's shares are as the DFT code divides it among the atoms, and another division would give other shares.", "zero_of_the_shifts": "The blank only adds HfO₂ to HfO₂, which should shift nothing, yet its vacuum step lies 0.26 ± 0.05 V from that of the stack with no layer, for an unknown cause. So the zero of these shifts is unsure by about that much, and those from the blank were mostly more negative than the measured ones.", "threshold_shift_of_all_cells_V": {"mean": -0.422, "standard_error": 0.064, "cells": 125, "mean_from_the_stack_with_no_layer": -0.147}, "r2SCAN": {"vacuum_step_hafnia_less_silica_eV": -1.15, "slab_gap_eV": 1.499, "highest_filled_state_shares": {"O": 0.92, "Si": 0.0, "Hf": 0.03, "Mg": 0.0, "Ce": 0.04}, "lowest_empty_state_shares": {"O": 0.02, "Si": 0.0, "Hf": 0.0, "Mg": 0.0, "Ce": 0.97}, "threshold_shift_V": -0.458, "largest_force_left_eV_per_angstrom": 0.112, "dopants": {"Ce": {"effective_coordination_number": 4.75, "oxygen_bond_angstrom": 2.207, "share_of_its_oxygens_on_Si": 0.26, "share_of_its_oxygens_on_Hf": 0.79}, "Mg": {"effective_coordination_number": 4.17, "oxygen_bond_angstrom": 1.986, "share_of_its_oxygens_on_Si": 0.29, "share_of_its_oxygens_on_Hf": 0.82}}, "Si_O_Si_bridges": 43, "oxygens_on_one_Si": 10, "O_O_bonds": 0}, "structure_from_the_learned_potentials": {"cell_angstrom": [10.5, 10.5, 29.0], "elements": "O O O Si O Si O Si O O O Si Si O Si O Si O O Si O O O Si Si O O O Si Si O Si O Si O Si O Si O Si O O Si O Si O O O O Si O O O O O O O O O O Si O Si O Si O O O O O Si O Hf Hf O Hf O O O O O O Hf O Hf Hf O Hf O Hf O O O O O Hf Hf Hf O O Hf O Hf O O O O Hf Hf O O O Hf O O O Hf O O Hf O O O Hf O O O O O O Hf O Hf O O O Hf O O Hf O O Hf O O O Mg O Ce O Mg Ce Ce O Mg O O O Ce O O Mg O O", "tags": "11101001101000111110100100000011100101010110010010110101001111001000111022211212212212111122111211121212112121212212112221222121211121221212122111111111111111111111", "positions_angstrom": [[2.616, 5.714, 10.023], [3.938, 2.106, 12.273], [2.568, 10.386, 12.704], [3.048, 6.274, 8.594], [5.68, 5.859, 9.967], [3.704, 4.766, 6.129], [3.866, 1.414, 7.64], [2.106, 9.268, 11.677], [5.687, 9.242, 18.889], [5.513, 8.206, 5.514], [6.256, 3.258, 14.88], [8.765, 9.824, 6.447], [5.03, 0.634, 8.456], [2.208, 0.648, 5.69], [2.842, 1.379, 13.308], [4.421, 0.796, 9.975], [5.652, 7.228, 9.148], [8.614, 8.067, 11.523], [8.4, 1.488, 9.998], [8.962, 6.721, 6.638], [2.313, 5.421, 12.56], [8.94, 5.704, 7.918], [10.147, 10.12, 5.603], [2.014, 6.398, 11.345], [7.987, 1.631, 8.434], [7.657, 6.452, 5.668], [0.04, 3.918, 9.075], [5.44, 9.821, 7.565], [5.764, 9.775, 5.958], [8.961, 4.293, 8.714], [2.809, 7.826, 11.649], [7.099, 8.719, 11.445], [0.487, 1.299, 9.352], [3.611, 1.467, 6.039], [2.461, 5.691, 5.526], [6.356, 7.18, 14.046], [8.666, 0.412, 7.637], [8.214, 1.1, 11.557], [1.766, 6.825, 7.773], [0.785, 10.226, 9.224], [6.324, 6.992, 7.712], [7.796, 4.349, 9.933], [3.956, 2.268, 10.597], [6.371, 1.542, 8.506], [6.106, 6.777, 6.106], [6.311, 8.021, 12.648], [8.414, 3.063, 7.784], [5.112, 5.533, 5.703], [2.045, 9.862, 10.187], [1.471, 6.856, 6.164], [6.387, 8.39, 10.017], [10.138, 9.161, 9.737], [4.819, 0.511, 5.362], [0.436, 6.752, 10.923], [8.879, 8.308, 7.043], [5.132, 3.323, 10.217], [3.632, 4.993, 7.75], [3.628, 3.132, 5.717], [0.561, 8.882, 12.186], [0.104, 2.961, 11.489], [10.126, 8.153, 11.003], [4.934, 6.411, 14.195], [1.202, 9.896, 6.109], [1.726, 8.403, 5.629], [6.257, 4.484, 10.59], [1.096, 9.805, 7.713], [4.09, 7.516, 8.793], [7.354, 10.024, 5.63], [7.973, 2.373, 12.509], [2.452, 2.754, 10.152], [0.78, 2.767, 10.061], [10.402, 6.494, 5.896], [4.205, 9.351, 23.204], [9.462, 9.346, 23.216], [5.352, 0.598, 23.638], [0.86, 9.478, 19.226], [0.587, 9.874, 17.265], [0.426, 2.346, 21.819], [8.274, 9.185, 17.541], [5.677, 5.85, 21.818], [5.348, 4.1, 23.633], [2.811, 8.376, 15.941], [4.201, 5.847, 23.203], [8.208, 2.346, 21.633], [10.135, 2.278, 13.362], [1.543, 0.598, 22.101], [6.695, 6.74, 17.638], [9.337, 0.008, 16.349], [0.154, 6.684, 15.937], [7.648, 5.705, 19.083], [0.428, 9.347, 21.82], [8.203, 5.849, 21.632], [1.516, 0.693, 20.052], [1.665, 4.06, 20.04], [6.799, 3.986, 19.947], [1.538, 7.596, 22.097], [2.109, 6.515, 16.385], [2.634, 2.3, 19.331], [9.556, 0.028, 19.574], [2.912, 0.602, 23.576], [2.603, 10.37, 16.638], [0.105, 7.592, 23.631], [0.251, 5.628, 19.52], [5.347, 7.598, 23.634], [6.249, 2.318, 17.326], [2.774, 9.446, 18.483], [8.166, 0.598, 23.594], [7.957, 3.111, 16.266], [4.202, 2.347, 23.205], [1.67, 2.428, 13.502], [2.951, 5.844, 21.614], [7.143, 0.94, 19.879], [1.539, 4.096, 22.098], [2.956, 9.358, 21.616], [7.75, 1.002, 15.485], [5.683, 9.351, 21.824], [5.688, 2.45, 19.175], [2.852, 5.009, 15.326], [2.908, 4.099, 23.572], [9.46, 2.343, 23.215], [0.423, 5.845, 21.815], [9.47, 4.04, 19.61], [8.162, 7.598, 23.589], [6.793, 4.098, 22.115], [0.105, 4.095, 23.633], [7.165, 7.508, 20.088], [2.955, 2.345, 21.615], [10.45, 0.769, 14.777], [2.909, 7.6, 23.566], [1.123, 7.589, 20.002], [7.608, 9.35, 19.374], [3.466, 1.046, 14.764], [9.457, 5.844, 23.214], [7.156, 10.331, 11.646], [8.162, 4.097, 23.589], [8.212, 9.355, 21.633], [9.01, 1.999, 19.631], [0.109, 0.595, 23.636], [1.507, 5.574, 18.056], [6.797, 0.599, 22.118], [4.278, 1.142, 19.655], [5.682, 2.348, 21.825], [6.792, 7.599, 22.116], [2.337, 1.659, 17.515], [7.606, 6.15, 14.245], [9.585, 0.541, 12.25], [4.104, 9.741, 19.89], [6.444, 8.242, 15.284], [5.674, 1.163, 15.352], [4.127, 3.685, 19.044], [10.038, 9.736, 13.604], [5.066, 8.077, 17.081], [8.657, 7.065, 16.182], [9.114, 3.499, 14.623], [3.214, 5.381, 19.231], [6.148, 4.623, 12.187], [8.124, 4.764, 17.253], [9.206, 8.921, 15.095], [3.973, 4.629, 13.7], [9.333, 6.715, 18.661], [9.025, 1.903, 17.621], [7.488, 4.12, 13.478], [4.666, 10.36, 16.665], [3.779, 6.595, 17.788]]}, "structure_after_r2SCAN": {"cell_angstrom": [10.5, 10.5, 29.0], "elements": "O O O Si O Si O Si O O O Si Si O Si O Si O O Si O O O Si Si O O O Si Si O Si O Si O Si O Si O Si O O Si O Si O O O O Si O O O O O O O O O O Si O Si O Si O O O O O Si O Hf Hf O Hf O O O O O O Hf O Hf Hf O Hf O Hf O O O O O Hf Hf Hf O O Hf O Hf O O O O Hf Hf O O O Hf O O O Hf O O Hf O O O Hf O O O O O O Hf O Hf O O O Hf O O Hf O O Hf O O O Mg O Ce O Mg Ce Ce O Mg O O O Ce O O Mg O O", "tags": "11101001101000111110100100000011100101010110010010110101001111001000111022211212212212111122111211121212112121212212112221222121211121221212122111111111111111111111", "positions_angstrom": [[2.639, 5.706, 10.026], [4.035, 2.107, 12.233], [2.634, 10.392, 12.684], [3.048, 6.274, 8.594], [5.707, 5.901, 10.0], [3.704, 4.766, 6.129], [3.866, 1.414, 7.64], [2.162, 9.281, 11.648], [5.994, 9.279, 18.821], [5.513, 8.206, 5.514], [6.44, 3.282, 14.852], [8.765, 9.824, 6.447], [5.03, 0.634, 8.456], [2.208, 0.648, 5.69], [2.952, 1.383, 13.275], [4.437, 0.803, 9.974], [5.657, 7.249, 9.145], [8.651, 8.046, 11.461], [8.431, 1.506, 9.987], [8.962, 6.721, 6.638], [2.38, 5.456, 12.576], [8.94, 5.704, 7.918], [10.147, 10.12, 5.603], [2.056, 6.408, 11.349], [7.987, 1.631, 8.434], [7.657, 6.452, 5.668], [0.04, 3.918, 9.075], [5.44, 9.821, 7.565], [5.764, 9.775, 5.958], [8.961, 4.293, 8.714], [2.86, 7.837, 11.621], [7.149, 8.72, 11.399], [0.521, 1.316, 9.337], [3.611, 1.467, 6.039], [2.461, 5.691, 5.526], [6.509, 7.161, 13.986], [8.666, 0.412, 7.637], [8.282, 1.107, 11.545], [1.766, 6.825, 7.773], [0.813, 10.242, 9.219], [6.324, 6.992, 7.712], [7.805, 4.36, 9.932], [3.989, 2.284, 10.569], [6.371, 1.542, 8.506], [6.106, 6.777, 6.106], [6.36, 7.998, 12.588], [8.414, 3.063, 7.784], [5.112, 5.533, 5.703], [2.087, 9.884, 10.164], [1.471, 6.856, 6.164], [6.404, 8.43, 9.979], [10.171, 9.18, 9.732], [4.819, 0.511, 5.362], [0.48, 6.754, 10.923], [8.879, 8.308, 7.043], [5.139, 3.359, 10.173], [3.632, 4.993, 7.75], [3.628, 3.132, 5.717], [0.617, 8.892, 12.148], [0.161, 2.996, 11.471], [10.172, 8.156, 10.98], [5.101, 6.376, 14.199], [1.202, 9.896, 6.109], [1.726, 8.403, 5.629], [6.27, 4.497, 10.566], [1.096, 9.805, 7.713], [4.09, 7.516, 8.793], [7.354, 10.024, 5.63], [8.017, 2.367, 12.497], [2.485, 2.765, 10.14], [0.815, 2.783, 10.036], [10.402, 6.494, 5.896], [4.57, 9.372, 23.123], [9.827, 9.367, 23.135], [5.717, 0.619, 23.557], [1.187, 9.5, 19.145], [0.864, 9.905, 17.183], [0.791, 2.367, 21.739], [8.541, 9.185, 17.486], [6.043, 5.871, 21.738], [5.713, 4.122, 23.552], [3.066, 8.399, 15.865], [4.566, 5.868, 23.123], [8.573, 2.367, 21.552], [10.267, 2.297, 13.33], [1.908, 0.619, 22.021], [6.996, 6.776, 17.566], [9.573, 0.037, 16.329], [0.436, 6.722, 15.841], [7.962, 5.732, 18.993], [0.794, 9.369, 21.74], [8.568, 5.87, 21.552], [1.856, 0.714, 19.969], [2.002, 4.086, 19.949], [7.144, 4.002, 19.869], [1.903, 7.618, 22.017], [2.376, 6.528, 16.299], [2.954, 2.325, 19.234], [9.882, 0.061, 19.476], [3.277, 0.624, 23.496], [2.848, 10.391, 16.528], [0.47, 7.613, 23.55], [0.567, 5.654, 19.453], [5.713, 7.619, 23.554], [6.514, 2.299, 17.256], [3.08, 9.462, 18.387], [8.531, 0.619, 23.514], [8.179, 3.122, 16.208], [4.568, 2.368, 23.125], [1.8, 2.454, 13.447], [3.316, 5.865, 21.534], [7.471, 0.968, 19.805], [1.904, 4.117, 22.018], [3.322, 9.38, 21.535], [7.99, 1.017, 15.415], [6.048, 9.372, 21.744], [6.006, 2.481, 19.118], [3.056, 4.956, 15.297], [3.273, 4.12, 23.491], [9.825, 2.364, 23.135], [0.788, 5.866, 21.735], [9.8, 4.05, 19.517], [8.528, 7.62, 23.508], [7.158, 4.12, 22.034], [0.47, 4.116, 23.553], [7.493, 7.528, 20.004], [3.32, 2.367, 21.534], [10.656, 0.787, 14.724], [3.274, 7.621, 23.486], [1.449, 7.611, 19.919], [7.911, 9.38, 19.316], [3.624, 1.066, 14.707], [9.822, 5.865, 23.134], [7.236, 10.326, 11.634], [8.527, 4.118, 23.508], [8.577, 9.377, 21.553], [9.334, 2.029, 19.55], [0.474, 0.616, 23.555], [1.788, 5.609, 17.97], [7.162, 0.62, 22.038], [4.597, 1.178, 19.563], [6.047, 2.369, 21.744], [7.158, 7.62, 22.035], [2.612, 1.675, 17.434], [7.774, 6.145, 14.114], [9.672, 0.569, 12.215], [4.406, 9.79, 19.795], [6.67, 8.231, 15.202], [5.895, 1.204, 15.27], [4.452, 3.706, 18.93], [10.164, 9.783, 13.567], [5.345, 8.121, 17.026], [8.9, 7.068, 16.082], [9.272, 3.549, 14.541], [3.515, 5.392, 19.118], [6.178, 4.59, 12.171], [8.379, 4.787, 17.159], [9.402, 8.948, 15.062], [4.101, 4.63, 13.615], [9.649, 6.706, 18.554], [9.297, 1.927, 17.53], [7.612, 4.14, 13.416], [4.921, 10.381, 16.554], [4.059, 6.612, 17.679]]}, "run_times": ["melt and quench of 2 cells with the learned potential PET-MAD, 64 runs (164 atoms): 2,116 to 5,305 s each on 4 vCPUs (AMD EPYC, Intel Xeon).", "r²SCAN relaxation, 128 runs (164 atoms): 418 to 20,547 s each on 16 vCPUs (AMD EPYC, Intel Xeon).", "HSE06 single point, 4 runs (164 atoms): 503 to 865 s each on 16 vCPUs (AMD EPYC, Intel Xeon)."]}